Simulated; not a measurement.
{"formula": "Li5In4", "space_group": "P-3m1", "property": "relaxed structure and formation energy", "method": {"name": "r²SCAN", "program": "dft", "known_error": "On alloys and other crystals with few anions or none in our tests, it missed measured formation enthalpies by 0.05 eV per atom and volumes by 1.5% on average. Its competing phases and elements may have used one too. Put on one zero, their energies agreed within 0.13 meV per atom in nine of ten, but about one magnetic run in fifty ended in another state."}, "notes": ["A learned potential took the relaxation's first steps, and DFT finished it. No distortion of lower symmetry was looked for, except any that an order of spins or orbitals brings, so the crystal may be unstable against one.", "The hull is built from a list of measured and predicted phases of these elements, in the same method. Most of those were relaxed by a learned potential and then loosely by DFT, which in a few left the potential's cell as it was.", "The states at the Fermi level are averaged over about 0.1 eV.", "A label such as Li1 counts that element's sites, in the structure's order.", "The formation energy is relative to bcc Li and tetragonal In.", "Our list of phases has no other structure of this formula, so none was compared."], "structure": {"cell": {"a": 4.765, "c": 8.831}, "sites": [["Li", "1a", 0, 0, 0], ["Li", "2d", "1/3", "2/3", 0.1202], ["Li", "2d", "1/3", "2/3", 0.4514], ["In", "2c", 0, 0, 0.3321], ["In", "2d", "1/3", "2/3", 0.7915]], "relaxed_in": "r²SCAN", "before_relaxation": {"source": "a calculated one from the Materials Project", "space_group": "P-3m1", "cell": {"a": 4.746, "c": 8.843}, "sites": [["Li", "1a", 0, 0, 0], ["Li", "2d", "1/3", "2/3", 0.1212], ["Li", "2d", "1/3", "2/3", 0.4535], ["In", "2c", 0, 0, 0.3323], ["In", "2d", "1/3", "2/3", 0.7939]]}}, "values": {"formation_energy_eV_per_atom": -0.375, "energy_above_hull_meV_per_atom": 0, "cohesive_energy_eV_per_atom": 2.32, "band_gap_eV": 0.0, "states_at_fermi_level_per_eV_per_atom": 0.15, "unenhanced_sommerfeld_coefficient_mJ_per_K2_per_mol_of_atoms": 0.36, "density_g_per_cm3": 4.72, "volume_Å3_per_atom": 19.3, "magnetic_order": "none", "dimensions_of_bonding": 3, "is_polar": false, "nearest_neighbours_Å": {"Li–In": 2.86, "Li–Li": 2.88}, "neighbours": {"Li1": "8 In (2 at 2.93 and 6 at 3.31 Å) and 6 Li at 2.95 Å", "Li2": "7 In (3 at 2.86, 1 at 2.90 and 3 at 3.33 Å) and 4 Li (1 at 2.92 and 3 at 2.95 Å)", "Li3": "4 Li (3 at 2.88 and 1 at 2.92 Å) and 7 In (3 at 2.95, 1 at 3.00 and 3 at 3.35 Å)", "In1": "10 Li (4 at 2.93 to 2.95 and 6 at 3.33 to 3.35 Å) and 4 In at 2.96 Å", "In2": "8 Li at 2.86 to 3.31 Å and 3 In at 2.96 Å"}, "lowest_mixture_of_other_formulas": [{"formula": "Li3In2", "space_group": "R-3m", "share_of_atoms": 0.694, "formation_energy_eV_per_atom": -0.374, "structure_is_from": "the Materials Project"}, {"formula": "Li5In6", "space_group": "P-1", "share_of_atoms": 0.306, "formation_energy_eV_per_atom": -0.364, "structure_is_from": "our own calculations"}], "energy_above_that_mixture_meV_per_atom": -4}, "notes_on_the_results": {"notes": ["The relaxed crystal is itself among the listed phases, one from the Materials Project, and the Materials Project or the COD lists a sample in its space group.", "No moments survive from a start with parallel spins."]}, "run_times": {"relaxation_and_ground_state": ["r²SCAN single point, 4 runs (9 atoms): from 5 s (243 k-points, light settings) to 9 s (576 k-points) on 4 vCPUs (AMD EPYC), summing to 30 s.", "r²SCAN relaxation (9 atoms, 243 k-points, 5 steps): 6 s on 16 vCPUs (AMD EPYC).", "r²SCAN single point with band energies (9 atoms, 320 k-points, bands at 161 k-points): 7 s on 16 vCPUs (AMD EPYC).", "Together these used 5.5 vCPU-minutes."]}}